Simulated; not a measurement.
{"formula": "Fe3(PO4)2", "space_group": "P2_1/c", "property": "infrared spectrum", "method": {"name": "r²SCAN+U (U = 2.5 eV on Fe), from the harmonic vibrations at Γ and the Born charges, with those charges from Berry phases, and with the electronic permittivity in HSE06", "program": "dft", "known_error": "In our tests of r²SCAN on 200 measured infrared and Raman lines of 41 crystals, half of the frequencies were within 1.6% and nine in ten within 7%, soft ones worst, but no intensity was compared with a measurement; none of those tests was on a magnet."}, "notes": ["In our tests HSE06's electronic permittivity was 5% below the measured one in MnO, and 7 to 25% below PBEsol+U's in four oxides.", "By symmetry, the optical modes are 39Ag + 39Bg, seen in Raman spectra alone; and 38Au + 37Bu, seen in infrared spectra alone.", "Only a few kinds of bond are examined in naming a mode's motion, so it may also stretch others.", "The magnetic order has less symmetry than the atoms, and the modes are averaged over its domains, so any splitting that it causes is left out.", "The lines are at their harmonic, transverse frequencies. Stability away from Γ wasn't calculated. Intensities are areas, averaged over directions and for a mole of the formula as it's written. A relative one has the largest as 100, and is null where symmetry forbids the line. Brackets give the direction of the field that is absorbed. Only the main shares of the kinetic energy are given.", "The remaining notes are on the crystal's structure and ground state.", "A real form can lie above another if it is made at high pressure or temperature. DFT can also misrank two forms, as r²SCAN puts rutile above anatase, and hcp Co above bcc.", "In our tests on oxides, the gap in r²SCAN with a U missed measured ones by 0.5 eV on average, and was about as often too wide as too narrow.", "r²SCAN+U can choose the wrong magnetic order, or give one to a crystal that really has none."], "caution": "The crystal's structure or ground state is in some doubt; see the notes after the results.", "values": {"infrared_active_lines": 75, "strongest_line_cm-1": 1004, "its_intensity_km_per_mol": 1479, "total_intensity_km_per_mol": 8864, "highest_polar_longitudinal_frequency_cm-1": 1170, "lines": [{"frequency_cm-1": 65, "symmetry": "Ag", "relative_intensity": null, "raman_active": true, "kinetic_energy": "Fe 72%, O 23%"}, {"frequency_cm-1": 66, "symmetry": "Au (∥ b)", "relative_intensity": 0, "raman_active": false, "kinetic_energy": "Fe 67%, O 21%"}, {"frequency_cm-1": 69, "symmetry": "Bu (⊥ b)", "relative_intensity": 4, "raman_active": false, "kinetic_energy": "Fe 61%, O 36%"}, {"frequency_cm-1": 72, "symmetry": "Bg", "relative_intensity": null, "raman_active": true, "kinetic_energy": "Fe 74%, O 21%"}, {"frequency_cm-1": 76, "symmetry": "Au (∥ b)", "relative_intensity": 0, "raman_active": false, "kinetic_energy": "Fe 62%, O 29%"}, {"frequency_cm-1": 77, "symmetry": "Ag", "relative_intensity": null, "raman_active": true, "kinetic_energy": "Fe 90%"}, {"frequency_cm-1": 80, "symmetry": "Bg", "relative_intensity": null, "raman_active": true, "kinetic_energy": "Fe 97%"}, {"frequency_cm-1": 89, "symmetry": "Au (∥ b)", "relative_intensity": 0, "raman_active": false, "kinetic_energy": "Fe 47%, O 40%"}, {"frequency_cm-1": 90, "symmetry": "Ag", "relative_intensity": null, "raman_active": true, "kinetic_energy": "Fe 60%, O 34%"}, {"frequency_cm-1": 95, "symmetry": "Bu (⊥ b)", "relative_intensity": 3, "raman_active": false, "kinetic_energy": "Fe 74%, O 24%"}, {"frequency_cm-1": 97, "symmetry": "Au (∥ b)", "relative_intensity": 0, "raman_active": false, "kinetic_energy": "Fe 56%, O 36%"}, {"frequency_cm-1": 105, "symmetry": "Ag", "relative_intensity": null, "raman_active": true, "kinetic_energy": "Fe 49%, O 36%, P 15%"}, {"frequency_cm-1": 105, "symmetry": "Bu (⊥ b)", "relative_intensity": 0, "raman_active": false, "kinetic_energy": "Fe 66%, O 29%"}, {"frequency_cm-1": 112, "symmetry": "Ag", "relative_intensity": null, "raman_active": true, "kinetic_energy": "Fe 64%, O 26%"}, {"frequency_cm-1": 114, "symmetry": "Bg", "relative_intensity": null, "raman_active": true, "kinetic_energy": "Fe 56%, O 36%"}, {"frequency_cm-1": 117, "symmetry": "Bu (⊥ b)", "relative_intensity": 2, "raman_active": false, "kinetic_energy": "Fe 43%, O 42%, P 15%"}, {"frequency_cm-1": 123, "symmetry": "Au (∥ b)", "relative_intensity": 2, "raman_active": false, "kinetic_energy": "O 49%, Fe 38%"}, {"frequency_cm-1": 123, "symmetry": "Bg", "relative_intensity": null, "raman_active": true, "kinetic_energy": "Fe 61%, O 31%"}, {"frequency_cm-1": 125, "symmetry": "Bg", "relative_intensity": null, "raman_active": true, "kinetic_energy": "Fe 46%, O 39%"}, {"frequency_cm-1": 126, "symmetry": "Au (∥ b)", "relative_intensity": 0, "raman_active": false, "kinetic_energy": "Fe 60%, O 35%"}, {"frequency_cm-1": 129, "symmetry": "Ag", "relative_intensity": null, "raman_active": true, "kinetic_energy": "Fe 63%, O 28%"}, {"frequency_cm-1": 133, "symmetry": "Au (∥ b)", "relative_intensity": 0, "raman_active": false, "kinetic_energy": "Fe 71%, O 25%"}, {"frequency_cm-1": 135, "symmetry": "Bu (⊥ b)", "relative_intensity": 5, "raman_active": false, "kinetic_energy": "O 46%, Fe 45%"}, {"frequency_cm-1": 135, "symmetry": "Ag", "relative_intensity": null, "raman_active": true, "kinetic_energy": "Fe 53%, O 31%, P 17%"}, {"frequency_cm-1": 144, "symmetry": "Bg", "relative_intensity": null, "raman_active": true, "kinetic_energy": "O 46%, Fe 44%"}, {"frequency_cm-1": 147, "symmetry": "Bu (⊥ b)", "relative_intensity": 0, "raman_active": false, "kinetic_energy": "Fe 43%, O 41%, P 16%"}, {"frequency_cm-1": 147, "symmetry": "Au (∥ b)", "relative_intensity": 0, "raman_active": false, "kinetic_energy": "Fe 50%, O 38%"}, {"frequency_cm-1": 151, "symmetry": "Bg", "relative_intensity": null, "raman_active": true, "kinetic_energy": "Fe 56%, O 41%"}, {"frequency_cm-1": 156, "symmetry": "Ag", "relative_intensity": null, "raman_active": true, "kinetic_energy": "O 58%, Fe 38%"}, {"frequency_cm-1": 161, "symmetry": "Bu (⊥ b)", "relative_intensity": 0, "raman_active": false, "kinetic_energy": "O 57%, Fe 38%"}, {"frequency_cm-1": 161, "symmetry": "Bg", "relative_intensity": null, "raman_active": true, "kinetic_energy": "O 57%, Fe 33%"}, {"frequency_cm-1": 162, "symmetry": "Bu (⊥ b)", "relative_intensity": 3, "raman_active": false, "kinetic_energy": "Fe 55%, O 43%"}, {"frequency_cm-1": 162, "symmetry": "Ag", "relative_intensity": null, "raman_active": true, "kinetic_energy": "O 70%, P 17%"}, {"frequency_cm-1": 164, "symmetry": "Au (∥ b)", "relative_intensity": 0, "raman_active": false, "kinetic_energy": "O 70%, Fe 15%"}, {"frequency_cm-1": 169, "symmetry": "Ag", "relative_intensity": null, "raman_active": true, "kinetic_energy": "O 50%, Fe 41%"}, {"frequency_cm-1": 171, "symmetry": "Bg", "relative_intensity": null, "raman_active": true, "kinetic_energy": "Fe 60%, O 28%"}, {"frequency_cm-1": 176, "symmetry": "Au (∥ b)", "relative_intensity": 3, "raman_active": false, "kinetic_energy": "O 52%, Fe 38%"}, {"frequency_cm-1": 182, "symmetry": "Bg", "relative_intensity": null, "raman_active": true, "kinetic_energy": "O 69%, Fe 19%"}, {"frequency_cm-1": 183, "symmetry": "Ag", "relative_intensity": null, "raman_active": true, "kinetic_energy": "O 67%, Fe 28%"}, {"frequency_cm-1": 183, "symmetry": "Bu (⊥ b)", "relative_intensity": 23, "raman_active": false, "kinetic_energy": "O 48%, Fe 42%"}, {"frequency_cm-1": 185, "symmetry": "Bu (⊥ b)", "relative_intensity": 5, "raman_active": false, "kinetic_energy": "O 46%, Fe 45%"}, {"frequency_cm-1": 193, "symmetry": "Ag", "relative_intensity": null, "raman_active": true, "kinetic_energy": "O 72%, Fe 21%"}, {"frequency_cm-1": 194, "symmetry": "Au (∥ b)", "relative_intensity": 0, "raman_active": false, "kinetic_energy": "O 64%, Fe 22%"}, {"frequency_cm-1": 194, "symmetry": "Au (∥ b)", "relative_intensity": 0, "raman_active": false, "kinetic_energy": "O 59%, Fe 34%"}, {"frequency_cm-1": 199, "symmetry": "Ag", "relative_intensity": null, "raman_active": true, "kinetic_energy": "O 51%, Fe 38%"}, {"frequency_cm-1": 202, "symmetry": "Bg", "relative_intensity": null, "raman_active": true, "kinetic_energy": "O 77%, Fe 19%", "motion": "turns PO₄ groups"}, {"frequency_cm-1": 205, "symmetry": "Bu (⊥ b)", "relative_intensity": 2, "raman_active": false, "kinetic_energy": "O 70%, Fe 27%"}, {"frequency_cm-1": 208, "symmetry": "Bg", "relative_intensity": null, "raman_active": true, "kinetic_energy": "O 63%, Fe 26%"}, {"frequency_cm-1": 209, "symmetry": "Ag", "relative_intensity": null, "raman_active": true, "kinetic_energy": "O 54%, Fe 35%"}, {"frequency_cm-1": 212, "symmetry": "Bu (⊥ b)", "relative_intensity": 5, "raman_active": false, "kinetic_energy": "O 68%, Fe 23%"}, {"frequency_cm-1": 216, "symmetry": "Au (∥ b)", "relative_intensity": 3, "raman_active": false, "kinetic_energy": "O 50%, Fe 46%"}, {"frequency_cm-1": 216, "symmetry": "Bg", "relative_intensity": null, "raman_active": true, "kinetic_energy": "O 54%, Fe 30%, P 16%"}, {"frequency_cm-1": 221, "symmetry": "Bg", "relative_intensity": null, "raman_active": true, "kinetic_energy": "O 64%, Fe 20%, P 16%"}, {"frequency_cm-1": 222, "symmetry": "Au (∥ b)", "relative_intensity": 1, "raman_active": false, "kinetic_energy": "O 80%", "motion": "turns PO₄ groups"}, {"frequency_cm-1": 236, "symmetry": "Ag", "relative_intensity": null, "raman_active": true, "kinetic_energy": "O 57%, Fe 32%"}, {"frequency_cm-1": 238, "symmetry": "Bg", "relative_intensity": null, "raman_active": true, "kinetic_energy": "Fe 56%, O 36%"}, {"frequency_cm-1": 239, "symmetry": "Bu (⊥ b)", "relative_intensity": 0, "raman_active": false, "kinetic_energy": "O 61%, Fe 31%"}, {"frequency_cm-1": 245, "symmetry": "Ag", "relative_intensity": null, "raman_active": true, "kinetic_energy": "O 53%, Fe 39%", "motion": "stretches Fe–O"}, {"frequency_cm-1": 249, "symmetry": "Au (∥ b)", "relative_intensity": 0, "raman_active": false, "kinetic_energy": "Fe 57%, O 41%"}, {"frequency_cm-1": 252, "symmetry": "Bu (⊥ b)", "relative_intensity": 0, "raman_active": false, "kinetic_energy": "O 74%, Fe 23%", "motion": "turns PO₄ groups"}, {"frequency_cm-1": 254, "symmetry": "Bg", "relative_intensity": null, "raman_active": true, "kinetic_energy": "Fe 58%, O 37%"}, {"frequency_cm-1": 258, "symmetry": "Bg", "relative_intensity": null, "raman_active": true, "kinetic_energy": "O 78%", "motion": "turns PO₄ groups"}, {"frequency_cm-1": 263, "symmetry": "Bu (⊥ b)", "relative_intensity": 0, "raman_active": false, "kinetic_energy": "O 47%, Fe 43%"}, {"frequency_cm-1": 264, "symmetry": "Ag", "relative_intensity": null, "raman_active": true, "kinetic_energy": "O 79%", "motion": "turns PO₄ groups"}, {"frequency_cm-1": 264, "symmetry": "Au (∥ b)", "relative_intensity": 0, "raman_active": false, "kinetic_energy": "O 74%, Fe 24%", "motion": "turns PO₄ groups"}, {"frequency_cm-1": 284, "symmetry": "Au (∥ b)", "relative_intensity": 6, "raman_active": false, "kinetic_energy": "O 67%, Fe 25%", "motion": "stretches Fe–O"}, {"frequency_cm-1": 290, "symmetry": "Bu (⊥ b)", "relative_intensity": 2, "raman_active": false, "kinetic_energy": "O 55%, Fe 24%, P 21%"}, {"frequency_cm-1": 299, "symmetry": "Ag", "relative_intensity": null, "raman_active": true, "kinetic_energy": "O 74%, Fe 20%"}, {"frequency_cm-1": 312, "symmetry": "Au (∥ b)", "relative_intensity": 3, "raman_active": false, "kinetic_energy": "O 64%, Fe 26%", "motion": "stretches Fe–O"}, {"frequency_cm-1": 317, "symmetry": "Bg", "relative_intensity": null, "raman_active": true, "kinetic_energy": "O 59%, Fe 27%", "motion": "stretches Fe–O"}, {"frequency_cm-1": 317, "symmetry": "Bu (⊥ b)", "relative_intensity": 13, "raman_active": false, "kinetic_energy": "O 60%, Fe 36%", "motion": "stretches Fe–O"}, {"frequency_cm-1": 320, "symmetry": "Ag", "relative_intensity": null, "raman_active": true, "kinetic_energy": "O 55%, Fe 31%", "motion": "stretches Fe–O"}, {"frequency_cm-1": 323, "symmetry": "Bg", "relative_intensity": null, "raman_active": true, "kinetic_energy": "O 76%"}, {"frequency_cm-1": 345, "symmetry": "Bu (⊥ b)", "relative_intensity": 0, "raman_active": false, "kinetic_energy": "O 62%, P 22%, Fe 17%", "motion": "stretches Fe–O"}, {"frequency_cm-1": 346, "symmetry": "Bg", "relative_intensity": null, "raman_active": true, "kinetic_energy": "O 61%, Fe 26%", "motion": "stretches Fe–O"}, {"frequency_cm-1": 376, "symmetry": "Au (∥ b)", "relative_intensity": 16, "raman_active": false, "kinetic_energy": "O 52%, Fe 34%", "motion": "stretches Fe–O"}, {"frequency_cm-1": 388, "symmetry": "Bu (⊥ b)", "relative_intensity": 2, "raman_active": false, "kinetic_energy": "O 94%", "motion": "bends PO₄ groups"}, {"frequency_cm-1": 389, "symmetry": "Ag", "relative_intensity": null, "raman_active": true, "kinetic_energy": "O 58%, Fe 31%", "motion": "stretches Fe–O"}, {"frequency_cm-1": 393, "symmetry": "Ag", "relative_intensity": null, "raman_active": true, "kinetic_energy": "O 83%", "motion": "bends PO₄ groups"}, {"frequency_cm-1": 395, "symmetry": "Au (∥ b)", "relative_intensity": 0, "raman_active": false, "kinetic_energy": "O 89%", "motion": "bends PO₄ groups"}, {"frequency_cm-1": 403, "symmetry": "Bg", "relative_intensity": null, "raman_active": true, "kinetic_energy": "O 83%", "motion": "bends PO₄ groups"}, {"frequency_cm-1": 405, "symmetry": "Bu (⊥ b)", "relative_intensity": 15, "raman_active": false, "kinetic_energy": "O 61%, Fe 30%", "motion": "stretches Fe–O"}, {"frequency_cm-1": 408, "symmetry": "Ag", "relative_intensity": null, "raman_active": true, "kinetic_energy": "O 72%, Fe 21%", "motion": "stretches Fe–O"}, {"frequency_cm-1": 409, "symmetry": "Bg", "relative_intensity": null, "raman_active": true, "kinetic_energy": "O 74%, Fe 21%", "motion": "stretches Fe–O"}, {"frequency_cm-1": 412, "symmetry": "Au (∥ b)", "relative_intensity": 0, "raman_active": false, "kinetic_energy": "O 63%, Fe 26%", "motion": "stretches Fe–O"}, {"frequency_cm-1": 431, "symmetry": "Ag", "relative_intensity": null, "raman_active": true, "kinetic_energy": "O 89%", "motion": "bends PO₄ groups"}, {"frequency_cm-1": 431, "symmetry": "Bu (⊥ b)", "relative_intensity": 2, "raman_active": false, "kinetic_energy": "O 88%", "motion": "bends PO₄ groups"}, {"frequency_cm-1": 447, "symmetry": "Ag", "relative_intensity": null, "raman_active": true, "kinetic_energy": "O 92%", "motion": "bends PO₄ groups"}, {"frequency_cm-1": 451, "symmetry": "Bu (⊥ b)", "relative_intensity": 0, "raman_active": false, "kinetic_energy": "O 90%", "motion": "bends PO₄ groups"}, {"frequency_cm-1": 453, "symmetry": "Au (∥ b)", "relative_intensity": 2, "raman_active": false, "kinetic_energy": "O 91%", "motion": "bends PO₄ groups"}, {"frequency_cm-1": 455, "symmetry": "Bg", "relative_intensity": null, "raman_active": true, "kinetic_energy": "O 89%", "motion": "bends PO₄ groups"}, {"frequency_cm-1": 461, "symmetry": "Bg", "relative_intensity": null, "raman_active": true, "kinetic_energy": "O 87%", "motion": "bends PO₄ groups"}, {"frequency_cm-1": 464, "symmetry": "Ag", "relative_intensity": null, "raman_active": true, "kinetic_energy": "O 89%", "motion": "bends PO₄ groups"}, {"frequency_cm-1": 469, "symmetry": "Bg", "relative_intensity": null, "raman_active": true, "kinetic_energy": "O 91%", "motion": "bends PO₄ groups"}, {"frequency_cm-1": 476, "symmetry": "Au (∥ b)", "relative_intensity": 1, "raman_active": false, "kinetic_energy": "O 87%", "motion": "bends PO₄ groups"}, {"frequency_cm-1": 494, "symmetry": "Bu (⊥ b)", "relative_intensity": 2, "raman_active": false, "kinetic_energy": "O 91%", "motion": "bends PO₄ groups"}, {"frequency_cm-1": 497, "symmetry": "Au (∥ b)", "relative_intensity": 1, "raman_active": false, "kinetic_energy": "O 93%", "motion": "bends PO₄ groups"}, {"frequency_cm-1": 531, "symmetry": "Au (∥ b)", "relative_intensity": 12, "raman_active": false, "kinetic_energy": "O 71%, P 26%", "motion": "bends PO₄ groups"}, {"frequency_cm-1": 537, "symmetry": "Bg", "relative_intensity": null, "raman_active": true, "kinetic_energy": "O 69%, P 28%", "motion": "bends PO₄ groups"}, {"frequency_cm-1": 542, "symmetry": "Bu (⊥ b)", "relative_intensity": 7, "raman_active": false, "kinetic_energy": "O 74%, P 25%", "motion": "bends PO₄ groups"}, {"frequency_cm-1": 546, "symmetry": "Ag", "relative_intensity": null, "raman_active": true, "kinetic_energy": "O 72%, P 25%", "motion": "bends PO₄ groups"}, {"frequency_cm-1": 549, "symmetry": "Au (∥ b)", "relative_intensity": 2, "raman_active": false, "kinetic_energy": "O 75%, P 23%", "motion": "bends PO₄ groups"}, {"frequency_cm-1": 557, "symmetry": "Bg", "relative_intensity": null, "raman_active": true, "kinetic_energy": "O 80%, P 19%", "motion": "bends PO₄ groups"}, {"frequency_cm-1": 562, "symmetry": "Ag", "relative_intensity": null, "raman_active": true, "kinetic_energy": "O 77%, P 21%", "motion": "bends PO₄ groups"}, {"frequency_cm-1": 563, "symmetry": "Bu (⊥ b)", "relative_intensity": 2, "raman_active": false, "kinetic_energy": "O 74%, P 23%", "motion": "bends PO₄ groups"}, {"frequency_cm-1": 573, "symmetry": "Ag", "relative_intensity": null, "raman_active": true, "kinetic_energy": "O 73%, P 26%", "motion": "bends PO₄ groups"}, {"frequency_cm-1": 573, "symmetry": "Au (∥ b)", "relative_intensity": 3, "raman_active": false, "kinetic_energy": "O 65%, P 28%", "motion": "bends PO₄ groups"}, {"frequency_cm-1": 574, "symmetry": "Bu (⊥ b)", "relative_intensity": 4, "raman_active": false, "kinetic_energy": "O 72%, P 22%", "motion": "bends PO₄ groups"}, {"frequency_cm-1": 581, "symmetry": "Ag", "relative_intensity": null, "raman_active": true, "kinetic_energy": "O 67%, P 27%", "motion": "bends PO₄ groups"}, {"frequency_cm-1": 582, "symmetry": "Au (∥ b)", "relative_intensity": 3, "raman_active": false, "kinetic_energy": "O 75%, P 23%", "motion": "bends PO₄ groups"}, {"frequency_cm-1": 584, "symmetry": "Bu (⊥ b)", "relative_intensity": 9, "raman_active": false, "kinetic_energy": "O 72%, P 23%", "motion": "bends PO₄ groups"}, {"frequency_cm-1": 588, "symmetry": "Bg", "relative_intensity": null, "raman_active": true, "kinetic_energy": "O 69%, P 26%", "motion": "bends PO₄ groups"}, {"frequency_cm-1": 600, "symmetry": "Bg", "relative_intensity": null, "raman_active": true, "kinetic_energy": "O 75%, P 19%", "motion": "bends PO₄ groups"}, {"frequency_cm-1": 605, "symmetry": "Bu (⊥ b)", "relative_intensity": 16, "raman_active": false, "kinetic_energy": "O 73%, P 25%", "motion": "bends PO₄ groups"}, {"frequency_cm-1": 617, "symmetry": "Ag", "relative_intensity": null, "raman_active": true, "kinetic_energy": "O 72%, P 23%", "motion": "bends PO₄ groups"}, {"frequency_cm-1": 628, "symmetry": "Au (∥ b)", "relative_intensity": 1, "raman_active": false, "kinetic_energy": "O 73%, P 25%", "motion": "bends PO₄ groups"}, {"frequency_cm-1": 630, "symmetry": "Bu (⊥ b)", "relative_intensity": 10, "raman_active": false, "kinetic_energy": "O 75%, P 24%", "motion": "bends PO₄ groups"}, {"frequency_cm-1": 633, "symmetry": "Bg", "relative_intensity": null, "raman_active": true, "kinetic_energy": "O 78%, P 21%", "motion": "bends PO₄ groups"}, {"frequency_cm-1": 635, "symmetry": "Au (∥ b)", "relative_intensity": 0, "raman_active": false, "kinetic_energy": "O 76%, P 21%", "motion": "bends PO₄ groups"}, {"frequency_cm-1": 643, "symmetry": "Bg", "relative_intensity": null, "raman_active": true, "kinetic_energy": "O 74%, P 24%", "motion": "bends PO₄ groups"}, {"frequency_cm-1": 644, "symmetry": "Ag", "relative_intensity": null, "raman_active": true, "kinetic_energy": "O 75%, P 23%", "motion": "bends PO₄ groups"}, {"frequency_cm-1": 950, "symmetry": "Au (∥ b)", "relative_intensity": 2, "raman_active": false, "kinetic_energy": "O 91%", "motion": "stretches P–O"}, {"frequency_cm-1": 957, "symmetry": "Bu (⊥ b)", "relative_intensity": 2, "raman_active": false, "kinetic_energy": "O 96%", "motion": "stretches P–O symmetrically"}, {"frequency_cm-1": 960, "symmetry": "Bg", "relative_intensity": null, "raman_active": true, "kinetic_energy": "O 89%", "motion": "stretches P–O"}, {"frequency_cm-1": 960, "symmetry": "Ag", "relative_intensity": null, "raman_active": true, "kinetic_energy": "O 92%", "motion": "stretches P–O"}, {"frequency_cm-1": 963, "symmetry": "Ag", "relative_intensity": null, "raman_active": true, "kinetic_energy": "O 86%", "motion": "stretches P–O"}, {"frequency_cm-1": 964, "symmetry": "Bg", "relative_intensity": null, "raman_active": true, "kinetic_energy": "O 90%", "motion": "stretches P–O"}, {"frequency_cm-1": 967, "symmetry": "Au (∥ b)", "relative_intensity": 4, "raman_active": false, "kinetic_energy": "O 85%, P 15%", "motion": "stretches P–O"}, {"frequency_cm-1": 967, "symmetry": "Bu (⊥ b)", "relative_intensity": 9, "raman_active": false, "kinetic_energy": "O 78%, P 22%", "motion": "stretches P–O"}, {"frequency_cm-1": 971, "symmetry": "Au (∥ b)", "relative_intensity": 66, "raman_active": false, "kinetic_energy": "O 71%, P 29%", "motion": "stretches P–O"}, {"frequency_cm-1": 985, "symmetry": "Bu (⊥ b)", "relative_intensity": 14, "raman_active": false, "kinetic_energy": "O 76%, P 24%", "motion": "stretches P–O"}, {"frequency_cm-1": 992, "symmetry": "Au (∥ b)", "relative_intensity": 7, "raman_active": false, "kinetic_energy": "O 62%, P 38%", "motion": "stretches P–O antisymmetrically"}, {"frequency_cm-1": 993, "symmetry": "Ag", "relative_intensity": null, "raman_active": true, "kinetic_energy": "O 64%, P 36%", "motion": "stretches P–O antisymmetrically"}, {"frequency_cm-1": 995, "symmetry": "Bg", "relative_intensity": null, "raman_active": true, "kinetic_energy": "O 67%, P 32%", "motion": "stretches P–O antisymmetrically"}, {"frequency_cm-1": 996, "symmetry": "Bu (⊥ b)", "relative_intensity": 80, "raman_active": false, "kinetic_energy": "O 62%, P 37%", "motion": "stretches P–O antisymmetrically"}, {"frequency_cm-1": 1002, "symmetry": "Bg", "relative_intensity": null, "raman_active": true, "kinetic_energy": "O 63%, P 37%", "motion": "stretches P–O antisymmetrically"}, {"frequency_cm-1": 1002, "symmetry": "Ag", "relative_intensity": null, "raman_active": true, "kinetic_energy": "O 65%, P 34%", "motion": "stretches P–O antisymmetrically"}, {"frequency_cm-1": 1004, "symmetry": "Bu (⊥ b)", "relative_intensity": 100, "raman_active": false, "kinetic_energy": "O 62%, P 38%", "motion": "stretches P–O antisymmetrically"}, {"frequency_cm-1": 1004, "symmetry": "Au (∥ b)", "relative_intensity": 0, "raman_active": false, "kinetic_energy": "O 62%, P 38%", "motion": "stretches P–O antisymmetrically"}, {"frequency_cm-1": 1013, "symmetry": "Ag", "relative_intensity": null, "raman_active": true, "kinetic_energy": "O 61%, P 39%", "motion": "stretches P–O antisymmetrically"}, {"frequency_cm-1": 1035, "symmetry": "Ag", "relative_intensity": null, "raman_active": true, "kinetic_energy": "O 68%, P 32%", "motion": "stretches P–O antisymmetrically"}, {"frequency_cm-1": 1038, "symmetry": "Bg", "relative_intensity": null, "raman_active": true, "kinetic_energy": "O 66%, P 34%", "motion": "stretches P–O antisymmetrically"}, {"frequency_cm-1": 1041, "symmetry": "Au (∥ b)", "relative_intensity": 31, "raman_active": false, "kinetic_energy": "O 67%, P 33%", "motion": "stretches P–O antisymmetrically"}, {"frequency_cm-1": 1042, "symmetry": "Bg", "relative_intensity": null, "raman_active": true, "kinetic_energy": "O 64%, P 36%", "motion": "stretches P–O antisymmetrically"}, {"frequency_cm-1": 1062, "symmetry": "Bu (⊥ b)", "relative_intensity": 28, "raman_active": false, "kinetic_energy": "O 61%, P 38%", "motion": "stretches P–O antisymmetrically"}, {"frequency_cm-1": 1075, "symmetry": "Au (∥ b)", "relative_intensity": 12, "raman_active": false, "kinetic_energy": "O 60%, P 40%", "motion": "stretches P–O antisymmetrically"}, {"frequency_cm-1": 1086, "symmetry": "Bg", "relative_intensity": null, "raman_active": true, "kinetic_energy": "O 60%, P 40%", "motion": "stretches P–O antisymmetrically"}, {"frequency_cm-1": 1101, "symmetry": "Ag", "relative_intensity": null, "raman_active": true, "kinetic_energy": "O 59%, P 41%", "motion": "stretches P–O antisymmetrically"}, {"frequency_cm-1": 1119, "symmetry": "Bg", "relative_intensity": null, "raman_active": true, "kinetic_energy": "O 58%, P 42%", "motion": "stretches P–O antisymmetrically"}, {"frequency_cm-1": 1123, "symmetry": "Au (∥ b)", "relative_intensity": 15, "raman_active": false, "kinetic_energy": "O 61%, P 39%", "motion": "stretches P–O antisymmetrically"}, {"frequency_cm-1": 1127, "symmetry": "Ag", "relative_intensity": null, "raman_active": true, "kinetic_energy": "O 60%, P 40%", "motion": "stretches P–O antisymmetrically"}, {"frequency_cm-1": 1135, "symmetry": "Bu (⊥ b)", "relative_intensity": 17, "raman_active": false, "kinetic_energy": "O 60%, P 40%", "motion": "stretches P–O antisymmetrically"}, {"frequency_cm-1": 1147, "symmetry": "Bu (⊥ b)", "relative_intensity": 4, "raman_active": false, "kinetic_energy": "O 60%, P 40%", "motion": "stretches P–O antisymmetrically"}]}, "structure": {"cell": {"a": 8.893, "b": 11.179, "c": 6.181, "beta": 99.75}, "sites": [["Fe", "4e", 0.0717, 0.1169, 0.1283], ["Fe", "4e", 0.2749, 0.0859, 0.6677], ["Fe", "4e", 0.3621, 0.6931, 0.6179], ["P", "4e", 0.0939, 0.6348, 0.891], ["P", "4e", 0.3966, 0.0877, 0.1946], ["O", "4e", 0.0561, 0.2057, 0.6079], ["O", "4e", 0.0746, 0.5617, 0.6746], ["O", "4e", 0.1317, 0.5607, 0.0982], ["O", "4e", 0.2254, 0.7235, 0.8739], ["O", "4e", 0.2747, 0.0878, 0.9832], ["O", "4e", 0.3023, 0.126, 0.3704], ["O", "4e", 0.4663, 0.5385, 0.7378], ["O", "4e", 0.479, 0.6791, 0.3257]], "relaxed_in": "r²SCAN+U (U = 2.5 eV on Fe)", "starting_structure": "a measured one from the Crystallography Open Database"}, "ground_state": {"method": "r²SCAN+U", "program": "dft", "energy_above_hull_meV_per_atom": 15, "magnetic_order": "ferrimagnetic"}, "notes_on_the_results": {"notes": ["The Born charges, as means over directions and each element's atoms, are 2.40 for Fe, 3.65 for P and −1.81 for O. A line's dipole needn't follow from the mean Born charges, since their principal values run from 1.84 to 3.00 for Fe and from −2.80 to −1.06 for O.", "The remaining notes are on the crystal's structure and ground state.", "The crystal lies 15 meV per atom above another structure of this formula, a measured one (COD 9017503) in space group P2_1/c too but with its atoms arranged differently.", "Its opposed Fe moments are equal, as in an antiferromagnet, and it counts as ferrimagnetic only because no symmetry relates their sites."]}, "run_times": {"this_property": ["r²SCAN+U finite-difference Γ-point phonons with their ground state (52 atoms, 20 k-points, spin-polarised): 21 min on one H100 GPU.", "r²SCAN+U single point with Berry-phase polarisation, 93 runs (52 atoms, 24 k-points, spin-polarised): 3.0 to 15 min each on 16 vCPUs, summing to 10 h.", "r²SCAN+U single point with Berry-phase polarisation, 64 runs (52 atoms, 24 k-points, spin-polarised): 34 to 39 s each on one H100 GPU, summing to 38 min.", "HSE06 single point (52 atoms, 6 k-points, spin-polarised): 25 min on 16 vCPUs (Intel Xeon).", "HSE06 DFPT permittivity and Born charges with their ground state (52 atoms, 6 k-points, spin-polarised): 52 min on 32 vCPUs (AMD EPYC).", "Together these used 196 vCPU-hours and 59 min of an H100."]}}